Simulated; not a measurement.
{"formula": "LiBr", "space_group": "Fm-3m", "property": "relaxed structure and ground state", "method": {"name": "rev-vdW-DF2", "program": "VASP 6.6.1", "in_general": "The crystal is relaxed with density functional theory in VASP, a plane-wave PAW code, using rev-vdW-DF2, a nonlocal van der Waals functional, with spin. DFT starts from a learned potential's guess (PET-MAD or PET-OMat) where that lies near the starting structure, and from the starting structure too where the guess goes far. A few collinear magnetic orders are tried wherever a moment survives, and the relaxation keeps the starting symmetry unless such an order lowers it. All this is at 0 K, for perfectly ordered crystals, without zero-point energy, spin–orbit coupling or a Hubbard U. VASP gives the energies, forces and stresses, and our own optimiser moves the atoms and the cell, with the stress corrected for the finite cutoff."}, "values": {"volume_Å3_per_atom": 20.34, "density_g_per_cm3": 3.54, "formation_energy_eV_per_atom": -1.606, "band_gap_eV": 4.98, "least_direct_gap_eV": 4.98, "magnetic_order": "none"}, "structure": {"cell": {"a": 5.46}, "sites": [["Li", "4a", 0, 0, 0], ["Br", "4b", 0.5, 0.5, 0.5]], "relaxed_in": "rev-vdW-DF2", "starting_structure": "a measured one from the Crystallography Open Database", "before_relaxation": {"space_group": "Fm-3m", "cell": {"a": 5.501}, "sites": [["Li", "4a", 0, 0, 0], ["Br", "4b", 0.5, 0.5, 0.5]]}}, "measured": ["Measured at an unlisted temperature: a = 5.501 Å (Wyckoff, Crystal Structures, volume 1, 1963; COD 9008664). The relaxed volume is 2.2% smaller."], "notes_on_the_results": {"notes": ["Relaxed LiBr: space group Fm-3m, 2 atoms in the primitive cell, 20.34 Å³ per atom, 3.54 g/cm³", "Neighbours: Li has 6 Br at 2.73 Å [LiBr₆ octahedron]. Br has 6 Li at 2.73 Å. The shortest Li–Li distance is 3.86 Å.", "Formation energy: −1.606 eV per atom, from bcc Li (space group Im-3m) and solid Br₂ (space group Cmce).", "Magnetism: no moments survive from a start with parallel spins.", "Band gap (rev-vdW-DF2): 4.98 eV, direct, at Γ. The valence bands are as high at a point near k = (0.18, 0.18, 0), to within 0.01 eV. Here k is in the reciprocal axes of the conventional cell."]}, "run_times": {"this_calculation": ["VASP, rev-vdW-DF2 single point, 2 runs (2 atoms): 6 s (5×5×5 k-mesh, spin-polarised, light settings) and 9 s (8×8×8 k-mesh) on 16 vCPUs (AMD EPYC).", "The learned potential PET-OMat, finite-difference Hessian to precondition DFT's relaxation (2 atoms): 9 s on 4 vCPUs (AMD EPYC).", "VASP, rev-vdW-DF2 relaxation (2 atoms, 5×5×5 k-mesh, 2 steps): 9 s on 16 vCPUs (AMD EPYC).", "VASP, rev-vdW-DF2 single point with band energies (2 atoms, 6×6×6 k-mesh, bands at 77 k-points): 18 s on 16 vCPUs (Intel Xeon).", "Together these used 12 vCPU-minutes."]}}